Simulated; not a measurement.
{"formula": "Sr2ScWO6", "space_group": "P-1", "property": "band gap and magnetic moments under pressure", "method": {"name": "r²SCAN+U (U = 3 eV on W), from cells of slightly less and more volume with the shape and atoms relaxed, at 0 K", "program": "dft", "known_error": "In our tests of r²SCAN on nine mostly stiff crystals without moments, the gap's dE/d ln V was on average 1.0 eV from the measured one and its dE/dP 7 meV per GPa, though a soft crystal's error per GPa can be many times that, and those tests say nothing of a magnet's slopes."}, "notes": ["The slopes leave out spin–orbit coupling, which can change them.", "The remaining notes are on the crystal's structure and ground state.", "The crystal's structure is within 0.1 Å of space group C2/m.", "The gap in r²SCAN+U may be too narrow, but a U on Mo or W can also open a gap in a crystal that is really a metal.", "The magnetic orders were compared without spin–orbit coupling, which is strong on W, and can change which is lowest.", "r²SCAN+U can choose the wrong magnetic order, or give one to a crystal that really has none.", "A U can give moments to a compound with one d electron that really has none, as it does the metal SrVO₃, and VO₂, whose ions really pair.", "With a U, an order of the d orbitals can distort a crystal far more than it really does."], "caution": "Some of these results are doubtful; see the notes after them.", "values": {"gap_slope_with_pressure_meV_per_GPa": -7.6, "gap_slope_with_log_volume_eV": 1.23, "least_direct_gap_slope_with_log_volume_eV": null, "log_moment_slope_with_log_volume": 0.29, "hydrostatic_bulk_modulus_GPa": 163}, "structure": {"cell": {"a": 5.654, "b": 5.661, "c": 5.662, "alpha": 119.35, "beta": 118.98, "gamma": 91.38}, "sites": [["Sr", "2i", 0.2424, 0.7507, 0.4921], ["Sc", "1a", 0, 0, 0], ["W", "1e", 0.5, 0.5, 0], ["O", "2i", 0.2173, 0.7085, 0.9989], ["O", "2i", 0.2219, 0.2203, 0.5089], ["O", "2i", 0.3266, 0.2589, 0.0603]], "relaxed_in": "r²SCAN+U (U = 3 eV on W)", "starting_structure": "a calculated one from the Alexandria database"}, "ground_state": {"method": "r²SCAN+U", "program": "dft", "energy_above_hull_meV_per_atom": 0, "band_gap_eV": 1.03, "band_gap_with_spin_orbit_eV": 1.0, "magnetic_order": "antiferromagnetic"}, "notes_on_the_results": {"notes": ["With 2% less and more volume (steps of 0.02 in ln V), and the shape and atoms relaxed, in the same magnetic order, the pressure changes by +3.37 and −3.15 GPa, which is a bulk modulus of 163 GPa. Each 1% of volume changes a by 0.42%, b by 0.35% and c by 0.32%, and the angles too.", "The r²SCAN+U gap changes by −23 meV when squeezed and by +26 meV when stretched, so dE/d ln V is 1.23 eV and dE/dP is −7.6 meV per GPa.", "The least direct gap changes by +20 meV when squeezed and by +6 meV when stretched. Those make no single slope. The squeezed side alone gives a dE/d ln V of −1.01 eV and the stretched side 0.28, and neither counts as a result.", "The integral of the spin density's size, which is 0.11 μB per atom, changes by −0.62% when squeezed and by +0.52% when stretched, so d ln m/d ln V is 0.29.", "The remaining notes are on the crystal's structure and ground state.", "The crystal's relaxation began in space group C2/m with 10 atoms in the primitive cell, and didn't keep that symmetry.", "The lowest calculated mixture of competing phases rests on the fitted energy of W, with which that metal's compounds are usually off by 0.1 eV for each of its atoms, and seldom by over 0.3. Alloys and other metal-rich compounds of W are left out in r²SCAN+U, and one of them might lower the mixture.", "The pattern of the opposed spins is in doubt, since the order that was lowest in rougher runs seems to lack a change of structure by which the ground state gained."]}, "run_times": {"this_property": ["r²SCAN+U relaxation in a fixed cell, 11 runs (20 atoms, 150 k-points, spin-polarised): from 41 s (2 steps) to 2.4 min (5 steps) on 16 vCPUs, summing to 17 min.", "r²SCAN+U single point with band energies, 3 runs (20 atoms, 150 k-points, spin-polarised): from 35 s (bands at 67 k-points) to 37 s (bands at 83 k-points) on 16 vCPUs (AMD EPYC), summing to 1.8 min.", "Together these used 5.0 vCPU-hours."]}}